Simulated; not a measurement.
{"material": "Pm-3m YbIn(111) on Pnma FeB(001)", "family": "joints between two conductors", "design": {"substrate": "FeB", "film": "YbIn", "fit": 1}, "method": "Our DFT code. r²SCAN+rVV10 with PAW at 480 eV and a dipole correction, on two stoichiometric slabs that meet at one interface, in vacuum. Each slab is about 12 Å thick. The learned potential PET-MAD, with D3, thins the strained film, relaxes each slab's far face, and searches the placings of a few stored endings. It moves a magnetic metal, and some other magnets, only as a whole, and those thin as a usual metal does. For up to three pairs of endings, DFT then relaxes up to 6 Å on each side of the interface, with the rest of the film rigid, and the same atoms of each slab alone. The values are those of the pair with the highest work of separation less the cost of its two cuts, which is the potential's less what the bare slabs gain in DFT. The crystals were relaxed once beforehand in VASP's r²SCAN+rVV10, and PET-MAD ranked their faces.", "check_against_measurements": {"summary": "The works were compared with published values for 30 pairs. The 6 pairs of solid elements, whose values rest on estimated surface energies, were 0.27 J/m² off (root mean square), but the 24 of a metal on a carbide, nitride or boride, mostly measured as liquid drops and then raised by 28% (the median by which the solid metals' calculated surface energies exceed their liquids' measured surface tensions), were 1.3 J/m² too high on average, and their differences hardly beat predicting none (1.15 against 1.26 J/m²). The work functions of 41 faces, nearly all of elements, were 0.31 eV off, and 0.11 eV too low on average. Works between other compounds, and the distance, are unchecked. About a fifth of the library was added after this comparison: most of its magnets, ordered alloys and semimetals, every crystal of over 24 atoms, and those with Pr, Nd or a noble gas.", "properties": {"work of separation": {"bar": "missed, with an error in a change of 1.18 J/m², against a bar of 0.45 and 1.44 for predicting no change", "least_change_taken_as_resolved": "1.45 J/m²"}, "contact potential": {"bar": "missed, with an error in a change of 0.41 eV, against a bar of 0.30 and 0.82 for predicting no change", "least_change_taken_as_resolved": "0.45 eV"}}}, "no_result": "The electrons did not reach self-consistency.", "run_times": ["structure search with the learned potential PET-MAD and D3 (96 atoms): 159 s on 16 vCPUs (AMD EPYC).", "a step, with no result, 3 runs: 8,943 to 12,460 s each on 16 vCPUs (Intel Xeon).", "r²SCAN+rVV10 relaxation of a slab in our DFT code, 2 runs (72 atoms): 129 to 363 s each on 16 vCPUs (AMD EPYC).", "r²SCAN+rVV10 relaxation of a slab in our DFT code, 2 runs (24 atoms): 281 to 287 s each on 16 vCPUs (Intel Xeon).", "r²SCAN+rVV10 single point of a slab in our DFT code, 2 runs (72 atoms): 115 to 174 s each on 16 vCPUs (AMD EPYC).", "r²SCAN+rVV10 single point of a slab in our DFT code, 2 runs (24 atoms): 200 to 215 s each on 16 vCPUs (Intel Xeon)."]}